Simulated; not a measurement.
{"formula": "La2Ni4AlSi3", "space_group": "P-4m2", "property": "Bader charges", "method": {"name": "r²SCAN, with Bader's analysis of the density", "program": "our DFT code", "known_error": "In our tests on over 100 crystals, our DFT code's and VASP's mean charges of an element differed by 0.01 e in the median, and by about 0.3 e at most, in perchlorates, where our DFT code's match a calculation with all the electrons."}, "notes": ["Sites are numbered by element in the order of the structure's list, and are given only where an element's atoms differ by 0.05 e or more.", "A Bader charge is not an oxidation state: in a salt it's usually smaller, and in an alloy it also counts how the atoms share the space.", "Our own script averages the atoms' charges, and gives any maximum of the density on a bond between two like atoms of a non-metal or metalloid to those atoms.", "Electrons between the atoms, as in an electride, count as an atom's unless the density has a maximum there."], "structure": {"cell": {"a": 4.09, "c": 9.792}, "sites": [["La", "2g", 0, 0.5, 0.247], ["Ni", "1a", 0, 0, 0], ["Ni", "1b", 0.5, 0.5, 0], ["Ni", "2g", 0, 0.5, 0.6322], ["Al", "1c", 0.5, 0.5, 0.5], ["Si", "1d", 0, 0, 0.5], ["Si", "2g", 0, 0.5, 0.8803]], "relaxed_in": "r²SCAN", "starting_structure": "a calculated one from the Alexandria database"}, "values": {"mean_charges_e": {"La": 1.51, "Ni": -0.9, "Al": 1.47, "Si": -0.3}, "charges_of_unlike_sites_e": {"Ni1": -0.49, "Ni2": -0.49, "Ni3": -1.3, "Si1": -0.43, "Si2": -0.24}, "mean_basin_volumes_Å3": {"La": 19.9, "Ni": 16.2, "Al": 8.7, "Si": 16.8}}, "ground_state": {"method": "r²SCAN", "program": "our DFT code", "energy_above_hull_meV_per_atom": 15, "magnetic_order": "none"}, "run_times": {"this_property": ["Our DFT code, r²SCAN single point with Bader charges (10 atoms, 576 k-points): 50 s on 4 vCPUs (AMD EPYC)."]}}